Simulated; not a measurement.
{"formula": "KY2Ti2O5S2", "space_group": "P4/mmm", "property": "orbital make-up of the electronic states", "method": {"name": "r²SCAN, with Löwdin's projections of the states", "program": "our DFT code", "known_error": "In our tests on 61 crystals, our DFT code and VASP agreed within 0.05 eV on a centre and 1 point on a share nine times in ten, but another choice of orbitals often changes a share by 10 to 60% of itself, and typically moves a centre by 0.1 eV, or by 0.3 for an early metal's d and 0.7 for a metal's p."}, "notes": ["Our DFT code projects the states on free atoms' orbitals, made orthogonal by Löwdin's method, and our own script averages over energy, so counts and shares are approximate.", "A shell's centre is the mean energy of the middle 80% of its filled states, over all its element's atoms, and its marks are the means around their 10% and 90% points. Its count includes its share of the bonds, so a formally empty shell has one too.", "What a shell has below the lowest energy that is counted, as in the 2s bands of N, O and F, is left out, so its count can be short.", "Energies are from the Fermi level, and states are counted down to −12 eV, or −17 for K 3p. A shell may have gaps between its marks, so its centre is a mean and needn't be a level. Weight in a distant band can pull a mark far out, and the centre too.", "Densities of states are of both spins, and are converged to about 5%, except beside narrow peaks and in dips. Those at the Fermi level are averaged over about 0.1 eV, so beside a steep edge they take in its tail.", "The empty d shell of K isn't projected on, though those of Ca, Sr and Ba are. So the other atoms' figures take in part of that weight, and can read up to about a fifth higher than they would beside one of those three.", "The rest of the states lies in shells that aren't named, such as most elements' outer s, or in no orbital, as between the atoms. Most metals' empty p shells aren't projected on, so their neighbours' counts and shares take in part of that weight.", "The d shell of Y is wide enough to take in part of the neighbours' states, so its weight in the filled states and at the Fermi level can be too high.", "The remaining notes are on the crystal's structure and ground state.", "Without a U, r²SCAN can turn an insulating oxide or halide with moments into a metal.", "r²SCAN can give a metal moments that are too large, or that the real one lacks, and can choose the wrong order."], "caution": "The crystal's structure or ground state is in some doubt; see the notes after the results.", "structure": {"cell": {"a": 3.704, "c": 14.878}, "sites": [["K", "1a", 0, 0, 0], ["Y", "2g", 0, 0, 0.242], ["Ti", "2h", 0.5, 0.5, 0.3787], ["O", "1d", 0.5, 0.5, 0.5], ["O", "4i", 0, 0.5, 0.3329], ["S", "2h", 0.5, 0.5, 0.1497]], "relaxed_in": "r²SCAN", "starting_structure": "a measured one from the Crystallography Open Database"}, "values": {"filled_shells": {"K 3p": {"electrons_per_atom": 6.0, "centre_eV": -16.08, "lower_mark_eV": -16.2, "upper_mark_eV": -15.9}, "Y 4d": {"electrons_per_atom": 1.3, "centre_eV": -5.5, "lower_mark_eV": -7.5, "upper_mark_eV": -3.2}, "Ti 3d": {"electrons_per_atom": 2.1, "centre_eV": -5.57, "lower_mark_eV": -7.5, "upper_mark_eV": -0.1}, "O 2p": {"electrons_per_atom": 4.9, "centre_eV": -6.14, "lower_mark_eV": -7.5, "upper_mark_eV": -4.5}, "S 3p": {"electrons_per_atom": 5.0, "centre_eV": -3.75, "lower_mark_eV": -5.0, "upper_mark_eV": -2.9}}, "states_at_the_fermi_level_per_eV_per_atom": 0.21, "mean_states_per_eV_per_atom_in_ranges_from_the_fermi_level": {"−1.5 to 0 eV": 0.056, "−0.3 to 0 eV": 0.25, "0 to 0.3 eV": 0.19, "0 to 1.5 eV": 0.48}, "shares_at_the_fermi_level_percent": {"Ti 3d": 91, "O 2p": 5, "Y 4d": 2, "the rest": 3}, "states_at_the_fermi_level_per_eV_per_atom_of_its_element": {"Y 4d": 0.023, "Ti 3d": 1.12, "O 2p": 0.024, "S 3p": 0.001}}, "ground_state": {"method": "r²SCAN", "program": "our DFT code", "energy_above_hull_meV_per_atom": 47, "magnetic_order": "ferromagnetic", "kind_of_order_is_decided_in_this_method": false}, "notes_on_the_results": {"notes": ["Within 1.5 eV of the Fermi level the density of states, per eV and atom and averaged over about 0.1 eV, is highest (0.85) at +1.40 eV. Unaveraged, it is under 0.002, as in a gap or a very light band, from about −2.63 to −0.53 eV.", "The remaining notes are on the crystal's structure and ground state.", "The magnetic order is undecided, since the lowest states are too close to rank with confidence.", "The Ti ions lie on a symmetry axis and, by a rough count from the net moment, may have their d level partly filled, and no run started from a Jahn–Teller distortion that alternates from ion to ion. So r²SCAN could have missed a gap that needs such a distortion, or an order of the orbitals or charges.", "The ground state's Fermi level lies about 0.5 eV above a gap of about 2.2 eV, with 1 electron between them for every 12 atoms."]}, "run_times": {"this_property": ["Our DFT code, r²SCAN single point with density of states (12 atoms, 300 k-points, 1,620-point k-mesh for the density of states, spin-polarised): 31 s on 16 vCPUs (AMD EPYC)."]}}